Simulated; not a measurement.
{"formula": "MgFe6Ga6", "space_group": "Immm", "property": "plasma frequency and Fermi velocity", "method": {"name": "r²SCAN", "program": "The DFT code and BoltzTraP2 26.3.1", "known_error": "In our tests on 28 metals, its plasma frequencies missed the measured ones by 13% in the median and were mostly too high, most of all in the magnets Fe and FeSn, at 1.7 and 2.6 times the measured."}, "notes": ["BoltzTraP2 interpolated the bands from 1728 irreducible k-points. The sums over the Fermi surface are at 300 K, without spin–orbit coupling. The plasma frequency is Drude's, unscreened. All electrons are taken to have one mean free path λ, which isn't calculated. Correlations that make electrons heavier are left out.", "These are the figures of the magnetic order that is given, and can change much with that order.", "The remaining notes are on the crystal's structure and ground state.", "r²SCAN can give a metal moments that are too large, or that the real one lacks, and can choose the wrong order."], "structure": {"cell": {"a": 4.992, "b": 8.463, "c": 8.614}, "sites": [["Mg", "2a", 0, 0, 0], ["Fe", "4h", 0, 0.254, 0.5], ["Fe", "8k", 0.25, 0.25, 0.25], ["Ga", "4g", 0, 0.3148, 0], ["Ga", "4i", 0, 0, 0.3401], ["Ga", "4j", 0.5, 0, 0.1763]], "relaxed_in": "r²SCAN", "starting_structure": "a calculated one, made by putting other elements into a structure from the Materials Project or the Crystallography Open Database and relaxing it with the learned potential PET-OMat"}, "values": {"plasma_frequency_eV": 2.8, "rms_fermi_velocity_1e5_m_per_s": 3.32, "resistivity_times_mean_free_path_1e-16_ohm_m2": 22.3, "lowest_plasma_frequency_eV": 2.31, "highest_plasma_frequency_eV": 3.49, "resistivity_times_mean_free_path_along_best_axis_1e-16_ohm_m2": 16.4, "resistivity_times_mean_free_path_along_worst_axis_1e-16_ohm_m2": 28.7}, "ground_state": {"method": "r²SCAN", "program": "dft", "energy_above_hull_meV_per_atom": 0, "magnetic_order": "antiferromagnetic"}, "notes_on_the_results": {"notes": ["The plasma frequency is 3.49 eV along b, 2.43 along a and 2.31 along c, with a root mean square of 2.80. On their own k-mesh, these sums have 0.38 states per eV and atom at the Fermi level.", "The resistivity times λ is 16.4 × 10⁻¹⁶ Ω m² along b, 25.7 along a and 28.7 along c, with a harmonic mean of 22.3."]}, "run_times": {"this_property": ["r²SCAN single point with band energies, 14 runs (26 atoms, 250 k-points, spin-polarised): from 54 s (bands at 48 k-points) to 3.8 min (bands at 320 k-points) on 16 vCPUs (AMD EPYC), summing to 39 min.", "BoltzTraP2, band interpolation and Boltzmann transport, 5 runs (26 atoms): from 4 s (18 bands, 48 irreducible k-points) to 22 s (20 bands, 1,728 irreducible k-points) on 4 vCPUs (AMD EPYC), summing to 44 s.", "Together these used 11 vCPU-hours."]}}